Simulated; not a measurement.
{"step": "SiF2* → SiF* + F*", "face": "ZrSi₂(021)", "about": "Part of a network of reactions for the thermal atomic layer deposition of ZrSi2 on itself. The slab was cut from the crystal at rev-vdW-DF2's lattice (a = 3.698, b = 14.789, c = 3.674 Å), and is 8.9 Å thick, with its lowest 56% of atoms held and Si outermost. In rev-vdW-DF2 it had the lowest surface energy, by only 2.8%, of 36 endings of 9 low-index faces that aren't polar, each in its smallest cell, at chemical potentials midway between those of the film's equilibria with its two neighbouring solids. In rev-vdW-DF2's tests of this slab with Cl, CO and an adatom, a finer k-mesh than the energies' moved an energy of adsorption by up to 0.02 eV (1.3%), a wider cell (where the site was the same) by 0.03 eV (2.3%), and more held layers by 0.10 eV (7.1%), where the percentages are of those energies' mean size. By rev-vdW-DF2's static energies this ending would take up more Si even at the film's Si-poor limit, so a lone fragment here binds to a face that would probably be partly covered.", "method": "Plane-wave PAW DFT in our DFT code. rev-vdW-DF2 made the structures and vibrations, from starts that learned potentials proposed, and r²SCAN+rVV10, optB88-vdW and RPBE are single points on those structures. optB88-vdW is close kin to rev-vdW-DF2, so their agreement shows little, and RPBE has no dispersion, so it binds large fragments too weakly. A star marks what is adsorbed. Each fragment is alone in its cell on a clean face, where a film that grows is crowded and rough. Energies are electronic, with no zero-point energy unless they say so. The slab is Zr18Si36, with its lowest 30 atoms held, in a cell of 0.92 nm² by 25 Å, with a dipole correction. Its k-mesh is 2×2 shifted for structures and 3×3 for energies, which are extrapolated from a Gaussian smearing of 0.2 eV. Each energy had a search for lower electronic states. rev-vdW-DF2's also tested for a magnet, and the other methods have spin only where it found one. Wavenumbers are with the slab held still, so by the reduced mass the stretch of a bond to one of its atoms is too low, by up to about half where that atom is much the lighter. Reactants and products are each at their lowest found, and apart, from runs that aren't among those timed here. Free molecules and solids were relaxed in rev-vdW-DF2 too, in cells and meshes of their own, and each method has one cutoff for them and the slab. Atoms count as bonded within 1.22 times the sum of their covalent radii plus 0.1 Å, and hollows of different stacking aren't told apart.", "search": "The learned potential PET-MAD began 18 scans and 40 guesses with the bonds half made, and refined the lowest, which it also tried at 24 other places. Another learned potential climbed from 32 copies of the lowest tops. DFT tried 3 of the lowest paths, and a lower one may exist. Moves between sites and conformers are taken to be faster than the step. One calculator jumped between all these structures, which is the likely cause of any warning on its trajectory's energy.", "known_errors": ["Against 15 barriers of small molecules on Ru, Rh, Ir and NiAl, derived from measurements (three are those of functionals that match molecular beams, one of them RPBE), the mean absolute error was 0.41 eV (46% of the mean size) in rev-vdW-DF2, 0.50 (55%) in r²SCAN+rVV10, 0.35 (39%) in optB88-vdW and 0.16 (18%) in RPBE. On average rev-vdW-DF2 put the 7 from the gas 0.56 eV (77%) too low, the 5 splittings on the surface 0.29 eV (31%) too low and the 3 recombinations 0.28 eV (22%) too high. In rev-vdW-DF2, 29 differences between them of over 0.2 eV (0.87 on average) were 58% off, and 86% had the right sign. So rev-vdW-DF2 missed our pass mark (0.2 eV and 25%, with differences under 50% off and 85% right in sign). RPBE met it. Trends between faces are barely tested. No measured case had a halogen, a precursor or a large ligand, or was on Mo or a silicide.", "A random 162 steps were searched again on PET-MAD alone, about three times as hard and from another seed. In rev-vdW-DF2 its top was over 0.1 eV lower (about 14% of a typical barrier) in 24, and that much higher in 11. Only 10 of the lower ones were converged saddles that lead to the products, and those were at most 0.5 eV lower.", "As a test of the program alone, VASP made r²SCAN+rVV10 single points on the same structures for 1099 steps of smaller fragments without spin. Its barriers differed from our DFT code's by a mean 0.004 eV (0.6% of their mean size), and by at most 0.03."], "outcome": "The top is a saddle that was converged on DFT's forces, with a negative curvature along its mode. DFT relaxations from its two sides gave the structures before and after it. Those could stop at 0.05 eV/Å, so either may be a shelf and no true minimum.", "top_above_the_reactants_eV": {"rev-vdW-DF2": 0.6, "r²SCAN+rVV10": 0.79, "optB88-vdW": 0.65, "RPBE": 0.73, "range": "0.19 eV, 27% of their mean size (0.19 eV without RPBE)"}, "top_above_the_free_molecule_eV": {"rev-vdW-DF2": -1.49, "r²SCAN+rVV10": -1.78, "optB88-vdW": -1.38, "RPBE": -0.98, "range": "0.80 eV, 57% of their mean size (0.40 eV without RPBE)", "signs": "agree"}, "reaction_energy_eV": {"rev-vdW-DF2": -0.26, "r²SCAN+rVV10": -0.24, "optB88-vdW": -0.18, "RPBE": -0.15, "range": "0.11 eV, 53% of their mean size (0.08 eV without RPBE)", "signs": "agree"}, "rates": {"about": "By transition-state theory, at kT/h over the highest in free energy of the top and the two sides, with no tunnelling, diffusion or count of equivalent paths. Where two fragments meet, a constant is per site, and is to be multiplied by both coverages. The adsorbate's atoms vibrate harmonically on a rigid slab, with imaginary modes and those under 50 cm⁻¹ raised to that, which understates the entropy of what is loosely bound.", "°C": [200, 300, 400], "forward": {"rev-vdW-DF2_zero_point_change_to_the_top_eV": -0.03, "rev-vdW-DF2_prefactor_over_the_top_at_300_°C_per_s": "2.6e+12", "log10_rate_constant_per_s": {"rev-vdW-DF2": [6.3, 7.4, 8.2], "r²SCAN+rVV10": [4.4, 5.8, 6.8], "optB88-vdW": [5.8, 7.0, 7.8], "RPBE": [4.9, 6.3, 7.2], "range": [1.9, 1.6, 1.4], "range_without_RPBE": [1.9, 1.6, 1.4]}}, "backward": {"rev-vdW-DF2_zero_point_change_to_the_top_eV": -0.01, "rev-vdW-DF2_prefactor_over_the_top_at_300_°C_per_s": "4.7e+12", "log10_rate_constant_per_s": {"rev-vdW-DF2": [3.6, 5.2, 6.4], "r²SCAN+rVV10": [1.9, 3.8, 5.1], "optB88-vdW": [4.0, 5.5, 6.6], "RPBE": [3.4, 5.0, 6.2], "range": [2.1, 1.7, 1.5], "range_without_RPBE": [2.1, 1.7, 1.5]}}, "from_the_gas": {"about": "Of an ideal gas that is trapped at every collision, and then either leaves or takes this step, on 15 sites a nm².", "collisions_per_site_and_s_at_10_Pa": [9900.0, 9000.0, 8300.0], "log10_chance_per_collision": {"rev-vdW-DF2": [0.0, 0.0, 0.0], "r²SCAN+rVV10": [0.0, 0.0, 0.0], "optB88-vdW": [0.0, 0.0, 0.0], "RPBE": [0.0, 0.0, 0.0], "range": [0.0, 0.0, 0.0], "range_without_RPBE": [0.0, 0.0, 0.0]}}}, "in_rev-vdW-DF2": {"apart": {"SiF2*": "Si to 2 Si and 1 Zr", "F*": "F to 1 Si and 1 Zr", "SiF*": "Si to 3 Si and 2 Zr"}, "along_the_path": {"before": {"eV_against_the_top_on_the_structures_mesh": -0.22, "parting_Si2–F3_Å": 1.72, "bonded": "Si to 2 Si and 2 Zr; F to 1 Zr"}, "top": {"eV_against_the_top_on_the_structures_mesh": 0.0, "parting_Si2–F3_Å": 2.25, "bonded": "Si to 3 Si and 2 Zr; F to 1 Zr"}, "after": {"eV_against_the_top_on_the_structures_mesh": -0.08, "parting_Si2–F3_Å": 2.8, "bonded": "Si to 3 Si and 2 Zr; F to 1 Zr"}}, "at_the_top": {"bonds_to_the_slab_Å": {"Si2–Si(s)": [2.39, 2.47, 2.82], "Si2–Zr(s)": [2.9, 3.03], "F3–Zr(s)": [2.07]}, "own_bonds_Å": {"F1–Si2": 1.61, "Si2–F3": 2.25}, "bader_charge_e": -0.7, "bader_charges_e": {"F1": -0.85, "Si2": 0.9, "F3": -0.76}, "work_function_eV": {"clean": 4.95, "with_it": 5.37}, "d_band_centre_of_the_bonded_atoms_when_clean_eV": 1.31, "largest_move_of_a_slab_atom_Å": 0.23, "wavenumbers_cm-1": "136i 87 137 145 184 222 265 434 837", "structure_Å": "F1 0.00 0.00 2.31; Si2 -0.16 -0.14 0.72; F3 -2.24 -0.84 1.18; Si(s) 0.09 -0.26 -2.08; Zr(s) -2.54 -0.66 -0.86; Zr(s) -0.50 2.30 -1.05; Si(s) 1.79 0.78 -0.49; Si(s) -0.14 -2.20 -0.50"}}, "notes": ["No barrier was sought between the gas and its adsorbed state."], "run_times": ["a search for a fragment's poses with the learned potential PET-MAD (57 atoms): 188 s on 16 vCPUs (Intel Xeon).", "a search for a step's saddles with the learned potential PET-MAD (57 atoms): 774 s on 16 vCPUs (AMD EPYC).", "rev-vdW-DF2 search for a saddle and its ends in our DFT code, with the learned potential PET-MAD choosing the steps (57 atoms): 385 s on 16 vCPUs (AMD EPYC).", "rev-vdW-DF2 relaxation of a slab in our DFT code (54 atoms): 18 s on 16 vCPUs (AMD EPYC).", "rev-vdW-DF2 single point on a slab in our DFT code, with a search for lower electronic states, 3 runs (54 to 57 atoms): 11 to 178 s each on 16 vCPUs (AMD EPYC, Intel Xeon).", "r²SCAN+rVV10 single point on a slab in our DFT code, with a search for lower electronic states, 2 runs (54 to 57 atoms): 82 to 105 s each on 16 vCPUs (Intel Xeon).", "optB88-vdW single point on a slab in our DFT code, with a search for lower electronic states, 2 runs (54 to 57 atoms): 21 to 50 s each on 16 vCPUs (AMD EPYC, Intel Xeon).", "RPBE single point on a slab in our DFT code, with a search for lower electronic states, 2 runs (54 to 57 atoms): 16 to 24 s each on 16 vCPUs (AMD EPYC).", "searches for saddles and their ends with a learned potential, and not DFT (57 atoms): 14 s on one shared H100.", "rev-vdW-DF2 force constants of an adsorbate by finite differences in our DFT code (57 atoms): 121 s on 16 vCPUs (AMD EPYC)."]}